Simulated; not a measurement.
{"formula": "Cs2PbZn2Te4", "space_group": "C2/m", "property": "Bader charges", "method": {"name": "r²SCAN+rVV10, with Bader's analysis of the density", "program": "our DFT code", "known_error": "In our tests on over 100 crystals, our DFT code's and VASP's mean charges of an element differed by 0.01 e in the median, and by about 0.3 e at most, in perchlorates, where our DFT code's match a calculation with all the electrons."}, "notes": ["A Bader charge is not an oxidation state: in a salt it's usually smaller, and in an alloy it also counts how the atoms share the space.", "Our own script averages the atoms' charges, and gives any maximum of the density on a bond between two like atoms of a non-metal or metalloid to those atoms.", "The values leave out spin–orbit coupling.", "The remaining notes are on the crystal's structure and ground state.", "Without spin–orbit coupling, a narrow gap in r²SCAN+rVV10 of a compound of Sb, Te, Hg or Tl can be too wide as well as too narrow.", "With spin–orbit coupling a gap in r²SCAN+rVV10 is usually too narrow, so it needn't be nearer the real one than the gap without."], "structure": {"cell": {"a": 17.118, "b": 4.504, "c": 8.898, "beta": 109.37}, "sites": [["Cs", "4i", 0.1319, 0, 0.5436], ["Pb", "2a", 0, 0, 0], ["Zn", "4i", 0.3291, 0, 0.028], ["Te", "4i", 0.2031, 0, 0.1586], ["Te", "4i", 0.4753, 0, 0.2403]], "relaxed_in": "r²SCAN+rVV10", "starting_structure": "a calculated one from the Alexandria database"}, "values": {"mean_charges_e": {"Cs": 0.76, "Pb": 0.8, "Zn": 0.59, "Te": -0.87}, "mean_basin_volumes_Å3": {"Cs": 39.8, "Pb": 26.7, "Zn": 16.8, "Te": 45.5}}, "ground_state": {"method": "r²SCAN+rVV10", "program": "our DFT code", "energy_above_hull_meV_per_atom": 13, "magnetic_order": "none"}, "run_times": {"this_property": ["Our DFT code, r²SCAN+rVV10 single point with Bader charges (9 atoms, 135 k-points): 12 s on 16 vCPUs (Intel Xeon)."]}}